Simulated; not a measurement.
{"subject": "Diffusion of one Mo adatom on one layer of pseudomorphic Ag on Ru(0001)", "series": ["Adatoms on one layer of pseudomorphic Ag on Ru(0001), in which the adatom changes", "Mo adatoms on Ru(0001), with a pseudomorphic cap beneath them, in which the cap changes"], "substrate": "The cell has Ag₁₆Ru₄₈ and one adatom, in 10.79 × 10.79 Å at 60°, and is 21.9 Å high. It was cut from the hcp crystal (a = 2.697 Å in r²SCAN+rVV10, and r²SCAN+rVV10's c/a of 1.577), with close-packed rows along x, and its lowest 32 atoms are held. The added element's arrangement is a chosen model, begun on the sites that continue the metal's own stacking, and wasn't compared with others, such as mixed, clustered or misfitted ones. The clean slab was relaxed in each semilocal method, also from one random shake, which found nothing lower by over 0.02 eV. No other reconstruction was tried, whatever the real face does.", "method": {"r²SCAN+rVV10": "Plane-wave PAW in the DFT code, with a cutoff of 450 eV (the middle of a smooth one), 3 × 3 k-points centred on Γ, Gaussian smearing of 0.15 eV extrapolated to zero, and a dipole correction. Spin is collinear, with a free moment. Each site and saddle is converged to 0.03 eV/Å on DFT's own forces, and each saddle's DFT curvature along its path is negative or nearly zero, unless a doubt says otherwise. Forces had an SCF tolerance of 1e-6 eV an atom, which is looser than the default. Each energy had the default, and the program's search for lower electronic states.", "PBEsol": "Converged in the same way at its own lattice constant (-0.2%), with a cutoff of 420 eV. Its points began at r²SCAN+rVV10's, and it had no search of its own for other sites or paths.", "RPBE": "Converged in the same way at its own lattice constant (+1.4%), with a cutoff of 420 eV. Its points began at r²SCAN+rVV10's, and it had no search of its own for other sites or paths.", "search": "The learned potential PET-MAD-S v1.6.0 and then PET-OMat-S v1.0.0, corrected to this case's 31 r²SCAN+rVV10 points, proposed the structures. From 6 unlike places it found 2 sites and traced 1 path between sites, and 6 exchanges with one surface atom, of which DFT followed the lowest if it came within about 0.6 eV of the hops. Every energy here is DFT's, but which sites a saddle joins, and the stability of each point in other directions, rest on that corrected potential. An exchange that DFT didn't follow can still end far below the adatom's lowest site.", "left_out": "The energies have no zero-point or thermal part, and no spin–orbit coupling. The cell is neutral, and the surface has no defects but those named."}, "known_errors": ["No measurement on a strained, capped, alloyed or partly covered metal was compared. Against 87 measured barriers on flat faces, mostly of metals, r²SCAN+rVV10's median error is 26% (0.08 eV), more often too high than too low, which misses our mark of 20%. Between cases that share an adatom or a substrate and differ by over 0.1 eV, it has the right order in 169 of 186 pairs, with a mean error of 47% of the mean difference. The measurements have errors too, and those of different laboratories sometimes differ severalfold. On the 67 that all three have, the median errors are 25% in r²SCAN+rVV10, 26% in PBEsol and 19% in RPBE.", "Against 26 measured adsorption energies of metal atoms, nearly all on metals, r²SCAN+rVV10's median error is 26% (0.53 eV; always guessing the measured median gives 15%), and it binds too strongly in 21. That misses our mark of 10%.", "A harder search from other starts, begun on another potential, was made for 24 random cases of this sort. It changed none of 31 barriers by over 0.03 eV, and 2 more had a value in only one of the searches. Rearranged structures are only met by chance, and it met one over 0.1 eV below the usual search's lowest in 1 of those cases. In one its lowest site was 1.6 eV (20%) higher.", "In 15 random cases on flat metals, two more layers with a finer k-mesh and more vacuum changed barriers by a mean of 0.01 eV (2% of their mean size) and at most 0.03 eV, and adsorption energies by a mean of 0.04 eV (1% or less of their mean size) and at most 0.14 eV. In 1 case the larger cell gave no barrier. In one more the two cells' lowest sites were unlike structures, 2.8 eV apart.", "In 11 random cases on flat metals, a wider cell changed barriers by a mean of 0.01 eV (3% of their mean size) and at most 0.07 eV, and adsorption energies by a mean of 0.04 eV (1% of their mean size) and at most 0.11 eV. In one more the two cells' lowest sites were unlike structures, 1.1 eV apart."], "meanings": "An adsorption energy is from the clean slab and the free atom, and is negative where the atom binds. A barrier for hopping is the highest saddle on the lowest route that was found from the adatom's lowest site to a copy of it, less that site's energy. A structure counts as rearranged, and not as a site, if an atom of the slab has left its place, or if the adatom lies over 2 Å below where it would touch the slab from above (by covalent radii).", "energies_eV": {"barrier for hopping, in the easiest direction": {"r²SCAN+rVV10": 0.02, "PBEsol": 0.026, "RPBE": 0.01}, "adsorption energy": {"r²SCAN+rVV10": -2.063, "PBEsol": -2.305, "RPBE": -1.531}}, "agreement_between_methods": ["The barrier for hopping spans 0.016 eV among these 3 methods, or 86% of their mean size.", "The adsorption energy spans 0.774 eV among these 3 methods, or 39% of their mean size.", "They agree on the sign of each energy that more than one of them gives."], "rates_per_second": {"about": "At 25, 100, 250 and 400 °C, for crossing one copy of that saddle from the site that its barrier counts from, by transition-state theory with no tunnelling or recrossing. Every method takes r²SCAN+rVV10's prefactors, which treat the adatom alone, on a held slab, as a quantum harmonic oscillator. The prefactors haven't been checked against measurements, and an error of 0.1 eV in a barrier changes a rate 49-fold at 25 °C and 5.6-fold at 400 °C.", "hopping, in the easiest direction": {"prefactor": "1.1e12, 1.1e12, 1.1e12, 1.1e12 (from vibrations of 1.4, 1.4 and 3.8 THz at the site, and 1.7 and 3.8 THz across the saddle)", "note": "The barrier is under 3 kT from 25 °C in r²SCAN+rVV10, PBEsol and RPBE. The motion is then no longer by separate hops, and the rate is only a scale.", "r²SCAN+rVV10": "5.2e11, 6.1e11, 7.3e11, 8.1e11", "PBEsol": "4.1e11, 5.1e11, 6.4e11, 7.3e11", "RPBE": "7.7e11, 8.3e11, 9.1e11, 9.6e11", "fastest_over_slowest": "1.9, 1.6, 1.4, 1.3"}}, "routes_in_r²SCAN+rVV10": {"barrier for hopping, in the easiest direction": "Routes of this height span the whole plane. On the corrected potential one of them has 2 moves, of 1.6 and 1.6 Å, and advances by (-1.4, 2.3) Å."}, "sites_and_saddles_in_r²SCAN+rVV10": {"lowest site": {"place": "an fcc hollow (above no atom of the second layer)", "nearest_neighbours_A": "1 Ag at 2.82, 2 Ag at 2.83", "height_over_the_clean_slab's_outermost_atom_A": 2.31, "most_displaced_atom_of_the_slab": "Ag, by 0.07 Å", "adatom's_Bader_charge_e": 0.4, "adatom's_Hirshfeld_moment_muB": 4.6, "cell's_moment_muB": 4.68, "change_in_the_work_function_eV": -0.64, "atoms_around_the_adatom_A": "Mo 0.00 0.00 0.00; Ag 0.01 -1.56 -2.35; Ag -1.35 0.80 -2.35; Ag 1.37 0.80 -2.35; Ag -2.68 -1.54 -2.25; Ag 2.70 -1.54 -2.25; Ag 0.01 3.12 -2.25"}, "saddle of the hop": {"energy_over_the_lowest_site_eV": 0.02, "place": "0.3 Å from a bridge", "nearest_neighbours_A": "2 Ag at 2.78, 1 Ag at 3.01", "height_over_the_clean_slab's_outermost_atom_A": 2.32, "most_displaced_atom_of_the_slab": "Ag, by 0.12 Å", "adatom's_Bader_charge_e": 0.4, "adatom's_Hirshfeld_moment_muB": 4.61, "cell's_moment_muB": 4.69, "change_in_the_work_function_eV": -0.64, "adatom's_rough_share_of_the_motion_along_the_path": 0.94, "atoms_around_the_adatom_A": "Mo 0.00 0.00 0.00; Ag -0.94 -1.04 -2.40; Ag 0.43 1.34 -2.40; Ag 1.76 -1.01 -2.23; Ag -2.26 1.31 -2.20; Ag 0.42 -3.35 -2.29; Ag 3.12 1.32 -2.29"}, "other site 1": {"energy_over_the_lowest_site_eV": 0.011, "place": "an hcp hollow (above an atom of the second layer)", "nearest_neighbours_A": "3 Ag at 2.83", "height_over_the_clean_slab's_outermost_atom_A": 2.32, "most_displaced_atom_of_the_slab": "Ag, by 0.06 Å", "adatom's_Bader_charge_e": 0.4, "adatom's_Hirshfeld_moment_muB": 4.61, "cell's_moment_muB": 4.69, "change_in_the_work_function_eV": -0.64, "atoms_around_the_adatom_A": "Mo 0.00 0.00 0.00; Ag 0.00 1.56 -2.36; Ag -1.36 -0.80 -2.35; Ag 1.36 -0.80 -2.35; Ag 2.69 1.54 -2.26; Ag -2.69 1.54 -2.26; Ag 0.00 -3.12 -2.26"}}, "clean_surface": {"work_function_eV": {"r²SCAN+rVV10": 4.68, "PBEsol": 4.74, "RPBE": 4.4}, "top_layer's_d_band_centre_from_the_Fermi_level_eV": {"r²SCAN+rVV10": {"Ag": -4.62}}}, "free_atom": {"moment_muB": {"r²SCAN+rVV10": 6.0, "PBEsol": 6.0, "RPBE": 6.0}}, "run_times": ["r²SCAN+rVV10 relaxation of a bulk metal in the DFT code (2 atoms): 12 s on 8 vCPUs (AMD EPYC).", "r²SCAN+rVV10 relaxation of a clean slab (64 atoms): 322 s on 16 vCPUs (AMD EPYC).", "search for sites and paths on the learned potential PET-MAD-S v1.6.0 (65 atoms): 613 s on 8 vCPUs (AMD EPYC).", "r²SCAN+rVV10 single points that steer the search in the DFT code, 9 runs (65 atoms): 92 to 572 s each on 16 vCPUs (AMD EPYC, Intel Xeon).", "search for sites and paths on the learned potential PET-OMat-S v1.0.0, corrected to the DFT points so far, 5 runs (65 atoms): 64 to 292 s each on 8 vCPUs (AMD EPYC, Intel Xeon).", "r²SCAN+rVV10 points that settle a minimum, and its search for lower states, in the DFT code, 2 runs (65 atoms): 394 to 869 s each on 16 vCPUs (AMD EPYC, Intel Xeon).", "r²SCAN+rVV10 points that settle a saddle, and its search for lower states, in the DFT code, 3 runs (65 atoms): 791 to 1,969 s each on 16 vCPUs (AMD EPYC, Intel Xeon, Intel Xeon Platinum 8488C).", "r²SCAN+rVV10 single point of a clean slab, with the search for lower states, in the DFT code (64 atoms): 429 s on 16 vCPUs (AMD EPYC).", "r²SCAN+rVV10 states of a free atom in the DFT code (1 atoms): 25 s on 8 vCPUs (AMD EPYC).", "r²SCAN+rVV10 single points for the adatom's vibrations in the DFT code, 2 runs (65 atoms): 503 to 706 s each on 16 vCPUs (AMD EPYC, Intel Xeon).", "PBEsol relaxation of a bulk metal in the DFT code (2 atoms): 8 s on 8 vCPUs (AMD EPYC).", "PBEsol relaxation of a clean slab, 2 runs (64 atoms): 26 to 173 s each on 16 vCPUs (AMD EPYC).", "PBEsol single point of a clean slab, with the search for lower states, in the DFT code (64 atoms): 173 s on 16 vCPUs (AMD EPYC).", "PBEsol states of a free atom in the DFT code (1 atoms): 10 s on 8 vCPUs (AMD EPYC).", "PBEsol points that settle a minimum, and its search for lower states, in the DFT code, 2 runs (65 atoms): 424 to 427 s each on 16 vCPUs (AMD EPYC 9755, Intel Xeon).", "PBEsol points that settle a saddle, and its search for lower states, in the DFT code (65 atoms): 341 s on 16 vCPUs (AMD EPYC).", "RPBE relaxation of a bulk metal in the DFT code (2 atoms): 8 s on 8 vCPUs (AMD EPYC).", "RPBE relaxation of a clean slab, 2 runs (64 atoms): 19 to 174 s each on 16 vCPUs (AMD EPYC).", "RPBE single point of a clean slab, with the search for lower states, in the DFT code (64 atoms): 226 s on 16 vCPUs (AMD EPYC).", "RPBE states of a free atom in the DFT code (1 atoms): 9 s on 8 vCPUs (AMD EPYC).", "RPBE points that settle a minimum, and its search for lower states, in the DFT code, 2 runs (65 atoms): 205 to 207 s each on 16 vCPUs (AMD EPYC, Intel Xeon).", "RPBE points that settle a saddle, and its search for lower states, in the DFT code (65 atoms): 1,106 s on 16 vCPUs (Intel Xeon Platinum 8259CL)."]}